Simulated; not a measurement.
{"formula": "LaY3V4O16", "space_group": "C222", "property": "second-order optical susceptibility", "method": {"name": "r²SCAN perturbation theory to third order, for the electrons at low frequency with the ions held", "program": "The DFT code, with our own scripts for the figures over directions", "known_error": "In our tests on 17 crystals with gaps over 1.5 eV in r²SCAN, a main entry was typically 15% from the one measured with infrared light and at worst 3 times it, in NaNO₂, and small entries were far rougher."}, "notes": ["The response has local fields but no excitons, and keeps r²SCAN's own gap, which is about 3.4 eV on its k-mesh, though a mesh can miss the band edges.", "d is half of χ⁽²⁾, in Voigt's notation with x, y and z along a, b and c. Symmetry, and Kleinman's at low frequency, gives the entries that aren't listed, and all change sign in the inverted crystal.", "A powder's d is Kurtz and Perry's root mean square over orientations, which ignores phase matching. The largest d is a size, without its sign.", "Miller's ratio is the powder's d over the cube of the mean linear susceptibility.", "The remaining notes are on the crystal's structure and ground state.", "In our tests on thirteen oxides of pentavalent V, the gap in r²SCAN was from 13% narrower than the measured one to 30% wider, and more often wider."], "values": {"powder_d_pm_per_V": 0.23, "largest_d_with_pump_and_harmonic_polarised_alike_pm_per_V": 0.32, "light_polarised_for_that_d": "at θ = 55° from z and φ = 45° from x", "d_pm_per_V": {"d14": 0.28}, "refractive_indices_for_light_polarised": {"along a": 2.115, "along b": 1.922, "along c": 1.924}, "miller_ratio_pm_per_V": 0.009}, "structure": {"cell": {"a": 6.353, "b": 10.169, "c": 10.232}, "sites": [["La", "2a", 0, 0, 0], ["Y", "2c", 0.5, 0, 0.5], ["Y", "4k", 0.25, 0.25, 0.2549], ["V", "2b", 0, 0.5, 0], ["V", "2d", 0, 0, 0.5], ["V", "4k", 0.25, 0.25, 0.7403], ["O", "8l", 0.0745, 0.1621, 0.831], ["O", "8l", 0.0768, 0.3428, 0.6518], ["O", "8l", 0.1656, 0.4064, 0.0931], ["O", "8l", 0.1719, 0.0914, 0.4089]], "relaxed_in": "r²SCAN", "starting_structure": "a guess, made by putting other elements into another crystal's structure, and relaxing or resizing it with learned potentials"}, "ground_state": {"method": "r²SCAN", "program": "dft", "energy_above_hull_meV_per_atom": 9, "magnetic_order": "none"}, "run_times": {"this_property": ["r²SCAN DFPT Raman tensors and χ⁽²⁾ with their ground state (24 atoms, 18 k-points, 32-point k-mesh for the density and further k-points of its own for the field's response): 47 s on 16 vCPUs (AMD EPYC)."]}}